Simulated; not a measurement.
{"formula": "BaCa3Si10O6N12", "space_group": "P1", "property": "band gap under pressure", "method": {"name": "r²SCAN, from cells of slightly less and more volume with the shape and atoms relaxed, at 0 K", "program": "dft", "known_error": "In our tests of r²SCAN on nine mostly stiff crystals without moments, the gap's dE/d ln V was on average 1.0 eV from the measured one and its dE/dP 7 meV per GPa, though a soft crystal's error per GPa can be many times that."}, "notes": ["The remaining notes are on the crystal's structure and ground state.", "The gap in r²SCAN is typically 20 to 30% too narrow, by our tests."], "structure": {"cell": {"a": 4.841, "b": 7.093, "c": 12.474, "alpha": 73.11, "beta": 84.8, "gamma": 70.55}, "sites": [["Ba", "1a", 0.0068, 0.0006, 0.0006], ["Ca", "1a", 0.242, 0.5839, 0.5282], ["Ca", "1a", 0.5961, 0.9045, 0.5269], ["Ca", "1a", 0.9112, 0.2688, 0.4844], ["Si", "1a", 0.092, 0.6381, 0.2512], ["Si", "1a", 0.0998, 0.9005, 0.7291], ["Si", "1a", 0.2813, 0.316, 0.1203], ["Si", "1a", 0.2917, 0.4474, 0.8629], ["Si", "1a", 0.4733, 0.8647, 0.2696], ["Si", "1a", 0.4804, 0.151, 0.7097], ["Si", "1a", 0.6568, 0.5675, 0.1193], ["Si", "1a", 0.6676, 0.6975, 0.8622], ["Si", "1a", 0.8533, 0.1107, 0.2515], ["Si", "1a", 0.8602, 0.3809, 0.7306], ["O", "1a", 0.091, 0.8928, 0.5996], ["O", "1a", 0.0913, 0.5083, 0.3804], ["O", "1a", 0.4345, 0.7938, 0.4035], ["O", "1a", 0.4343, 0.2217, 0.5737], ["O", "1a", 0.775, 0.1112, 0.3797], ["O", "1a", 0.7777, 0.5247, 0.6017], ["N", "1a", 0.0171, 0.532, 0.1528], ["N", "1a", 0.0267, 0.6979, 0.8271], ["N", "1a", 0.2104, 0.1022, 0.2149], ["N", "1a", 0.2241, 0.3403, 0.7592], ["N", "1a", 0.2614, 0.2997, 0.9897], ["N", "1a", 0.419, 0.6869, 0.2119], ["N", "1a", 0.4397, 0.9093, 0.7579], ["N", "1a", 0.5575, 0.7187, 0.9885], ["N", "1a", 0.6349, 0.481, 0.8286], ["N", "1a", 0.6251, 0.3173, 0.1519], ["N", "1a", 0.8176, 0.8844, 0.2308], ["N", "1a", 0.8315, 0.1348, 0.7405]], "relaxed_in": "r²SCAN", "starting_structure": "a calculated one from the Materials Project"}, "values": {"gap_slope_with_pressure_meV_per_GPa": 30.0, "gap_slope_with_log_volume_eV": -4.29, "least_direct_gap_slope_with_log_volume_eV": -6.85, "hydrostatic_bulk_modulus_GPa": 143}, "ground_state": {"method": "r²SCAN", "program": "dft", "energy_above_hull_meV_per_atom": 4, "band_gap_eV": 3.63, "magnetic_order": "none"}, "notes_on_the_results": {"notes": ["With 2% less and more volume (steps of 0.02 in ln V), and the shape and atoms relaxed, the pressure changes by +2.93 and −2.80 GPa, which is a bulk modulus of 143 GPa. Each 1% of volume changes a by 0.33%, b by 0.36% and c by 0.26%, and the angles too.", "The r²SCAN gap changes by +91 meV when squeezed and by −81 meV when stretched, so dE/d ln V is −4.29 eV and dE/dP is 30.0 meV per GPa.", "The least direct gap changes by +142 meV when squeezed and by −132 meV when stretched, so its dE/d ln V is −6.85 eV and its dE/dP is 47.9 meV per GPa."]}, "run_times": {"this_property": ["r²SCAN relaxation in a fixed cell, 11 runs (32 atoms, 120 k-points): from 46 s (2 steps) to 1.8 min (6 steps) on 16 vCPUs (AMD EPYC), summing to 16 min.", "r²SCAN single point with band energies, 3 runs (32 atoms, bands at 37 k-points): from 17 s (24 k-points) to 21 s (30 k-points) on 16 vCPUs (AMD EPYC), summing to 57 s.", "Together these used 4.5 vCPU-hours."]}}